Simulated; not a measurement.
{"material": "amorphous La₂Sr₂O₅ on monolayer MoS₂", "family": "amorphous insulators on monolayer channels", "design": {"channel": "MoS2", "host": "La", "guest": "Sr", "share": 0.5, "nitrogen": 0}, "what": "one periodic stack of partly crystallised La₂Sr₂O₅ and monolayer MoS₂, with two interfaces", "formula": "La24Mo12Sr24H8O64S24", "method": "A stack is periodic, with one perfect trigonal prismatic sheet of 12 formula units between the two faces of a film of the insulator. The film was melted and quenched alone by the learned potential PET-MAD, with every mass set to 25 u, and four hydrogens on each face, which extra anions balance (two H₂O in an oxide). Restraints kept it within 21 Å, the anions apart, and each hydrogen on an anion near its face. That potential, with D3's dispersion, laid the sheet on the film and set the stack's height. Then r²SCAN+rVV10 relaxed its atoms for up to about eight steps at Γ, and r²SCAN at one other k-point lined up the sheet and the film's middle by the potentials at their atoms. The insulator's edges are medians over 6 cells of the glass alone, which PET-MAD quenched and r²SCAN relaxed. They are from PBE0 with 1/ε∞ of exact exchange, in one snapshot of PET-MAD's zero-point and 300 K vibrations. The sheet is cut from the 2H crystal, as r²SCAN+rVV10 relaxes that. Its edges are the free sheet's in HSE06, each moved as spin–orbit coupling moves r²SCAN's. The code is our DFT code, but for the crystal, the spin–orbit shifts and the glass's ε∞, which are VASP's.", "check_against_measurements": {"summary": "This method failed its check, against 20 barriers for holes by photoemission on MoS₂ and WS₂ of one or more layers. A change of insulator was 1.31 eV off (root mean square), where 0.5 was allowed and predicting no change gives 1.28. The values were 1.0 eV off, and the worst, one each of TiO₂ and ZnO, 2.5 eV. Three changes of channel on silica were 0.95 eV off, against 0.57. Six conduction edges by internal photoemission were from 0.4 eV too low to 1.4 eV too high. These figures are from before hydrogen was tethered to the anions in the melt. The channel's gap, which the barrier for electrons subtracts, is unchecked, as are the density, the permittivity and the bonds.", "properties": {}}, "caveats": ["The barriers rest on the dipoles of the film's faces, which the potential and the assumed amount of hydrogen set, and the standard errors leave that out. The potential feels no long-range field, and nothing keeps a film unpolarised. So a stack's barriers are for the film's middle, between faces whose own can differ by 2 eV. An insulator that is grown on a sheet may meet it quite differently, and its screening of the sheet's gap isn't included.", "A stack has a gap if r²SCAN gives it over 0.3 eV at its one k-point. The others are averaged in, and the mean is unsound if they are the majority.", "By our own rule, a cell is partly crystallised if its cations' strongest Bragg peak is over half a perfect crystal's. Glassy ones have 0.15 to 0.4 of it, and some lie between.", "The hybrid's gaps of these glasses can miss those of real films by about 2 eV either way. Silica's is 9.9 eV against a measured 8.9 (Afanas'ev and Stesmans, 2000).", "The quick quench leaves defects in some films, such as molecules of water, or silicon with under four anions."], "this_stack": {"electron_barrier_ev": null, "hole_barrier_ev": null, "r2scan_gap_at_one_k_point_ev": 0.142}, "mean_of_all_stacks": {"electron_barrier_ev": null, "hole_barrier_ev": null, "percent_with_a_gap": 12.5}, "partly_crystallised": true, "strongest_bragg_peak_of_the_cations": 0.529, "closest_pair_across_without_hydrogen": {"atoms": "S–O", "angstrom": 2.84}, "hydrogens_on_no_anion": 0, "oxygens_with_two_or_more_hydrogens": 0, "quench_ps": 14.7, "structure_from_learned_potential": {"lattice_angstrom": [[11.0, 0.0, 0.0], [-5.5, 9.526, 0.0], [0.0, 0.0, 26.298]], "sites_fractional": [["Mo", 0.1478, 0.6036, 0.0591], ["S", 0.8141, 0.2709, 0.0001], ["S", 0.8159, 0.2723, 0.1191], ["Mo", 0.3134, 0.9371, 0.06], ["S", 0.9811, 0.6028, 0.9997], ["S", 0.9821, 0.6046, 0.1179], ["Mo", 0.1481, 0.1047, 0.0593], ["S", 0.8152, 0.7706, 0.0003], ["S", 0.8141, 0.767, 0.116], ["Mo", 0.3146, 0.4388, 0.06], ["S", 0.9824, 0.1063, 1.0], ["S", 0.9824, 0.1075, 0.1173], ["Mo", 0.4821, 0.7715, 0.0599], ["S", 0.1484, 0.4378, 0.0], ["S", 0.1463, 0.4379, 0.1184], ["Mo", 0.4803, 0.2704, 0.0608], ["S", 0.1485, 0.9378, 0.9998], ["S", 0.1454, 0.9371, 0.1186], ["Mo", 0.6457, 0.6022, 0.0589], ["S", 0.3157, 0.272, 0.0012], ["S", 0.3134, 0.2716, 0.1193], ["Mo", 0.8145, 0.9382, 0.0588], ["S", 0.4803, 0.6052, 0.0002], ["S", 0.4825, 0.6059, 0.1191], ["Mo", 0.6496, 0.1049, 0.06], ["S", 0.3153, 0.7706, 0.0011], ["S", 0.3141, 0.7702, 0.1187], ["Mo", 0.8155, 0.4367, 0.0596], ["S", 0.4827, 0.105, 0.0016], ["S", 0.4809, 0.1037, 0.1192], ["Mo", 0.9828, 0.7702, 0.0587], ["S", 0.6467, 0.4334, 0.0018], ["S", 0.649, 0.4386, 0.119], ["Mo", 0.9807, 0.2724, 0.0589], ["S", 0.647, 0.9381, 0.0001], ["S", 0.6485, 0.9378, 0.1188], ["O", 0.3351, 0.3971, 0.8812], ["O", 0.7076, 0.3125, 0.4946], ["Sr", 0.5269, 0.757, 0.4729], ["Sr", 0.8018, 0.8443, 0.7262], ["Sr", 0.3835, 0.627, 0.3331], ["O", 0.3235, 0.9298, 0.4883], ["O", 0.8273, 0.1593, 0.5618], ["Sr", 0.8235, 0.241, 0.8239], ["La", 0.2378, 0.7219, 0.5422], ["O", 0.2165, 0.4603, 0.7459], ["Sr", 0.539, 0.3234, 0.887], ["O", 0.6784, 0.5832, 0.9003], ["O", 0.5703, 0.0947, 0.847], ["Sr", 0.6081, 0.3536, 0.6393], ["Sr", 0.1341, 0.8673, 0.7568], ["La", 0.0041, 0.2809, 0.3408], ["O", 0.0568, 0.9036, 0.5672], ["O", 0.734, 0.338, 0.3597], ["O", 0.9163, 0.9187, 0.8857], ["O", 0.8868, 0.2862, 0.2653], ["La", 0.1563, 0.5787, 0.8107], ["O", 0.4145, 0.2431, 0.57], ["O", 0.1537, 0.8879, 0.3458], ["La", 0.5553, 0.4, 0.5092], ["La", 0.0524, 0.5231, 0.2383], ["Sr", 0.145, 0.1315, 0.8742], ["La", 0.6032, 0.0898, 0.391], ["O", 0.3786, 0.2795, 0.4467], ["Sr", 0.7835, 0.1771, 0.6747], ["O", 0.6931, 0.2668, 0.7439], ["Sr", 0.9503, 0.7092, 0.6334], ["O", 0.0056, 0.6089, 0.5069], ["O", 0.5608, 0.4203, 0.7981], ["La", 0.9025, 0.3941, 0.5583], ["O", 0.8782, 0.4343, 0.6437], ["Sr", 0.2661, 0.3757, 0.5919], ["O", 0.4286, 0.1459, 0.3406], ["O", 0.2649, 0.3653, 0.3627], ["Sr", 0.5454, 0.422, 0.3746], ["O", 0.7789, 0.051, 0.3545], ["O", 0.0396, 0.948, 0.6837], ["O", 0.2767, 0.51, 0.2428], ["La", 0.3421, 0.929, 0.2906], ["Sr", 0.0532, 0.9254, 0.2521], ["La", 0.1337, 0.522, 0.6705], ["La", 0.3645, 0.9256, 0.8923], ["O", 0.7353, 0.5742, 0.5658], ["O", 0.9114, 0.4912, 0.834], ["O", 0.3358, 0.1053, 0.8933], ["O", 0.5416, 0.091, 0.6331], ["La", 0.8906, 0.0925, 0.4836], ["O", 0.3036, 0.0969, 0.2319], ["O", 0.0592, 0.6158, 0.7376], ["O", 0.0716, 0.3096, 0.8356], ["La", 0.2394, 0.4044, 0.456], ["O", 0.2744, 0.6248, 0.46], ["O", 0.8498, 0.9042, 0.2111], ["Sr", 0.9534, 0.6466, 0.3311], ["La", 0.208, 0.1064, 0.3767], ["La", 0.5592, 0.93, 0.7851], ["Sr", 0.8859, 0.4487, 0.4328], ["O", 0.8451, 0.7733, 0.3032], ["O", 0.1347, 0.4986, 0.5793], ["O", 0.5874, 0.7592, 0.2794], ["O", 0.8437, 0.6488, 0.415], ["O", 0.4038, 0.7599, 0.8435], ["La", 0.6836, 0.6512, 0.2409], ["La", 0.4602, 0.8588, 0.6553], ["Sr", 0.224, 0.7829, 0.4161], ["O", 0.6564, 0.0086, 0.46], ["O", 0.3921, 0.2665, 0.6916], ["Sr", 0.2771, 0.0423, 0.6373], ["La", 0.4499, 0.1909, 0.7651], ["Sr", 0.2269, 0.0801, 0.5076], ["Sr", 0.3021, 0.3041, 0.2646], ["O", 0.3988, 0.6021, 0.6464], ["O", 0.9952, 0.2993, 0.4318], ["O", 0.1584, 0.7892, 0.8475], ["O", 0.8376, 0.5285, 0.249], ["O", 0.5705, 0.7406, 0.7623], ["O", 0.1467, 0.7564, 0.2503], ["La", 0.8011, 0.512, 0.7532], ["O", 0.7068, 0.9024, 0.6489], ["O", 0.3931, 0.9471, 0.7373], ["O", 0.4266, 0.867, 0.362], ["O", 0.2201, 0.7748, 0.6332], ["O", 0.4779, 0.822, 0.5661], ["Sr", 0.5247, 0.6158, 0.8424], ["La", 0.9267, 0.7056, 0.8712], ["O", 0.0962, 0.529, 0.3298], ["Sr", 0.4614, 0.5155, 0.7195], ["O", 0.5677, 0.6525, 0.3975], ["Sr", 0.944, 0.0379, 0.6061], ["La", 0.6755, 0.3101, 0.2742], ["O", 0.5484, 0.4385, 0.2821], ["O", 0.0111, 0.9791, 0.4402], ["La", 0.9067, 0.7567, 0.4986], ["O", 0.8874, 0.7366, 0.7909], ["O", 0.7608, 0.8442, 0.5223], ["O", 0.8417, 0.0867, 0.7576], ["O", 0.5639, 0.0619, 0.2391], ["O", 0.4473, 0.5327, 0.5269], ["O", 0.0547, 0.262, 0.6596], ["O", 0.0849, 0.1218, 0.3072], ["O", 0.2073, 0.1106, 0.7871], ["Sr", 0.5699, 0.0675, 0.5378], ["La", 0.7799, 0.8293, 0.374], ["Sr", 0.748, 0.0101, 0.2625], ["O", 0.7151, 0.5963, 0.6852], ["La", 0.0939, 0.2025, 0.7405], ["O", 0.1205, 0.2276, 0.5223], ["La", 0.6104, 0.703, 0.5911], ["H", 0.3321, 0.0888, 0.1981], ["H", 0.3349, 0.5634, 0.2146], ["H", 0.5449, 0.0501, 0.2031], ["H", 0.8603, 0.939, 0.177], ["H", 0.8655, 0.9197, 0.9152], ["H", 0.6739, 0.6101, 0.9348], ["H", 0.3181, 0.421, 0.9147], ["H", 0.1674, 0.3552, 0.849]]}, "structure_after_r2scan": {"lattice_angstrom": [[11.0, 0.0, 0.0], [-5.5, 9.526, 0.0], [0.0, 0.0, 26.298]], "sites_fractional": [["Mo", 0.1487, 0.583, 0.0587], ["S", 0.8143, 0.2496, 0.9988], ["S", 0.8163, 0.2498, 0.1184], ["Mo", 0.3139, 0.9156, 0.0587], ["S", 0.9815, 0.5824, 0.9991], ["S", 0.982, 0.583, 0.1182], ["Mo", 0.1503, 0.0835, 0.0573], ["S", 0.8157, 0.7493, 0.9999], ["S", 0.815, 0.748, 0.1174], ["Mo", 0.3146, 0.4163, 0.0589], ["S", 0.9824, 0.0848, 0.9986], ["S", 0.986, 0.0872, 0.116], ["Mo", 0.4829, 0.7507, 0.0592], ["S", 0.1494, 0.4176, 0.9987], ["S", 0.1474, 0.4163, 0.1181], ["Mo", 0.4804, 0.2493, 0.0586], ["S", 0.1484, 0.9155, 0.9982], ["S", 0.1479, 0.917, 0.118], ["Mo", 0.6481, 0.5817, 0.0587], ["S", 0.3162, 0.2502, 0.9985], ["S", 0.3142, 0.2498, 0.1177], ["Mo", 0.8157, 0.9166, 0.0583], ["S", 0.4817, 0.5838, 0.9998], ["S", 0.4819, 0.583, 0.1187], ["Mo", 0.6495, 0.0831, 0.059], ["S", 0.316, 0.749, 0.9997], ["S", 0.3149, 0.7497, 0.1186], ["Mo", 0.815, 0.4153, 0.0589], ["S", 0.4828, 0.0832, 0.9997], ["S", 0.4807, 0.0825, 0.1176], ["Mo", 0.9827, 0.7497, 0.0587], ["S", 0.6482, 0.4142, 0.9999], ["S", 0.6477, 0.415, 0.1186], ["Mo", 0.9824, 0.2519, 0.0578], ["S", 0.6485, 0.9166, 0.9991], ["S", 0.6495, 0.917, 0.1183], ["O", 0.3375, 0.3848, 0.884], ["O", 0.7096, 0.318, 0.4935], ["Sr", 0.5279, 0.7674, 0.4749], ["Sr", 0.8051, 0.847, 0.7262], ["Sr", 0.3796, 0.6435, 0.3363], ["O", 0.3279, 0.9404, 0.4874], ["O", 0.8276, 0.1711, 0.5651], ["Sr", 0.8268, 0.2382, 0.8217], ["La", 0.239, 0.7309, 0.5423], ["O", 0.2221, 0.459, 0.7484], ["Sr", 0.5368, 0.3108, 0.8793], ["O", 0.6718, 0.5699, 0.8992], ["O", 0.5616, 0.0956, 0.8489], ["Sr", 0.6092, 0.363, 0.6354], ["Sr", 0.1405, 0.8665, 0.7569], ["La", 0.9977, 0.2894, 0.3401], ["O", 0.0631, 0.9127, 0.568], ["O", 0.7331, 0.3501, 0.3599], ["O", 0.9384, 0.9128, 0.9002], ["O", 0.8863, 0.2996, 0.2637], ["La", 0.1578, 0.5706, 0.8114], ["O", 0.4193, 0.2505, 0.5672], ["O", 0.1429, 0.8993, 0.3443], ["La", 0.5586, 0.4092, 0.507], ["La", 0.0564, 0.5394, 0.24], ["Sr", 0.1507, 0.1255, 0.8725], ["La", 0.6001, 0.1002, 0.3935], ["O", 0.3779, 0.2909, 0.4453], ["Sr", 0.7894, 0.1804, 0.6741], ["O", 0.7038, 0.2649, 0.7453], ["Sr", 0.9526, 0.7134, 0.6327], ["O", 0.0078, 0.62, 0.5056], ["O", 0.5618, 0.4166, 0.7937], ["La", 0.9016, 0.4064, 0.5596], ["O", 0.8796, 0.4442, 0.6467], ["Sr", 0.2691, 0.382, 0.5912], ["O", 0.4207, 0.1623, 0.3378], ["O", 0.2644, 0.3808, 0.3622], ["Sr", 0.5482, 0.4422, 0.3751], ["O", 0.7721, 0.0619, 0.3539], ["O", 0.0491, 0.9633, 0.6864], ["O", 0.2723, 0.5184, 0.2391], ["La", 0.3365, 0.9478, 0.2899], ["Sr", 0.0414, 0.9374, 0.255], ["La", 0.1397, 0.5257, 0.6707], ["La", 0.3628, 0.9205, 0.8922], ["O", 0.7401, 0.5788, 0.566], ["O", 0.9086, 0.4865, 0.8338], ["O", 0.334, 0.1031, 0.9127], ["O", 0.5393, 0.1021, 0.6366], ["La", 0.8923, 0.1066, 0.4854], ["O", 0.2855, 0.1108, 0.2281], ["O", 0.0655, 0.6151, 0.7398], ["O", 0.0699, 0.311, 0.8447], ["La", 0.2399, 0.4166, 0.4558], ["O", 0.2788, 0.6392, 0.4577], ["O", 0.8387, 0.91, 0.2089], ["Sr", 0.9419, 0.6597, 0.331], ["La", 0.2075, 0.1224, 0.3769], ["La", 0.5605, 0.9247, 0.7871], ["Sr", 0.888, 0.4591, 0.4327], ["O", 0.8246, 0.7867, 0.304], ["O", 0.1345, 0.5043, 0.5781], ["O", 0.545, 0.7518, 0.2639], ["O", 0.8355, 0.6558, 0.4157], ["O", 0.4072, 0.7546, 0.8476], ["La", 0.6739, 0.6563, 0.2401], ["La", 0.4615, 0.8665, 0.6557], ["Sr", 0.2202, 0.7936, 0.4155], ["O", 0.6573, 0.0163, 0.4605], ["O", 0.3846, 0.2717, 0.6873], ["Sr", 0.2742, 0.0457, 0.6333], ["La", 0.4594, 0.1904, 0.7548], ["Sr", 0.2292, 0.0897, 0.5062], ["Sr", 0.2996, 0.3192, 0.2679], ["O", 0.397, 0.6073, 0.6469], ["O", 0.9958, 0.3093, 0.4315], ["O", 0.1591, 0.7884, 0.8494], ["O", 0.8339, 0.5432, 0.2473], ["O", 0.5754, 0.7406, 0.7645], ["O", 0.1436, 0.7753, 0.2452], ["La", 0.8087, 0.5114, 0.749], ["O", 0.7086, 0.9093, 0.6503], ["O", 0.3971, 0.9401, 0.7398], ["O", 0.4217, 0.8845, 0.3601], ["O", 0.2191, 0.7812, 0.6341], ["O", 0.4792, 0.8313, 0.5667], ["Sr", 0.5156, 0.5992, 0.8397], ["La", 0.9224, 0.6922, 0.8687], ["O", 0.0909, 0.5482, 0.3295], ["Sr", 0.4661, 0.5196, 0.718], ["O", 0.5698, 0.6744, 0.396], ["Sr", 0.944, 0.0441, 0.6051], ["La", 0.6765, 0.3223, 0.2756], ["O", 0.5466, 0.4506, 0.2826], ["O", 0.0076, 0.9866, 0.4415], ["La", 0.9072, 0.7651, 0.5002], ["O", 0.8904, 0.7358, 0.7903], ["O", 0.7661, 0.8574, 0.5257], ["O", 0.8569, 0.0888, 0.7576], ["O", 0.5611, 0.0789, 0.2378], ["O", 0.4505, 0.5422, 0.527], ["O", 0.0594, 0.267, 0.6594], ["O", 0.0773, 0.1339, 0.308], ["O", 0.2293, 0.1107, 0.7896], ["Sr", 0.5712, 0.0779, 0.5391], ["La", 0.7915, 0.851, 0.381], ["Sr", 0.7276, 0.0032, 0.2646], ["O", 0.7166, 0.6019, 0.6835], ["La", 0.1077, 0.1987, 0.7364], ["O", 0.122, 0.2348, 0.5224], ["La", 0.612, 0.7095, 0.592], ["H", 0.3219, 0.098, 0.1966], ["H", 0.3634, 0.6044, 0.2356], ["H", 0.5371, 0.0645, 0.2023], ["H", 0.8542, 0.9554, 0.1766], ["H", 0.8562, 0.9154, 0.911], ["H", 0.6679, 0.6059, 0.9321], ["H", 0.3313, 0.4111, 0.9185], ["H", 0.1638, 0.3542, 0.8595]]}, "definitions": "The barrier for holes is the channel's valence edge less the insulator's, and that for electrons is the insulator's conduction edge less the channel's. By our own rule, the glass's valence edge passes over one filled level for every 20 anions, which in oxides usually puts it 0.2 to 0.7 eV under the highest, and with nitrogen can put it further. Its conduction edge passes over up to as many empty levels that are spread over fewer than ten atoms.", "notes_on_the_results": {"why_null": "Most of this design's stacks have no gap, so charge can cross their interfaces and pin the line-up. The mean barriers are left null, as are those of each stack with no gap."}, "run_times": ["r²SCAN and HSE06 on the channel in our DFT code, 2 runs (3 to 12 atoms): 8 to 30 s each on 16 vCPUs (AMD EPYC, Intel Xeon).", "melt, quench and vibrations of the glass with PET-MAD, 6 runs (99 atoms): 923 to 1,396 s each on 4 vCPUs (AMD EPYC, Intel Xeon).", "r²SCAN relaxation of the glass in our DFT code, 6 runs (99 atoms): 155 to 805 s each on 16 vCPUs (AMD EPYC, Intel Xeon).", "levels of the glass in our DFT code, once with HSE06 and twice with dielectric-dependent PBE0, 6 runs (99 atoms): 366 to 593 s each on 16 vCPUs (AMD EPYC).", "melt and quench of the film with PET-MAD, 16 runs (120 atoms): 720 to 1,402 s each on 4 vCPUs (AMD EPYC, Intel Xeon).", "relaxation of the sheet on the film with PET-MAD and D3, 16 runs (156 atoms): 242 to 757 s each on 4 vCPUs (AMD EPYC, Intel Xeon).", "r²SCAN+rVV10 relaxation of the stack in our DFT code, 16 runs (156 atoms): 91 to 302 s each on 16 vCPUs (AMD EPYC)."]}